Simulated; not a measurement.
{"formula": "SrAgAsO4", "space_group": "Cmcm", "property": "point defect", "of": {"defect": "Sr on Ag's site"}, "method": {"name": "DD-RSH-CAM supercell at one k-point, with the atoms held where r²SCAN left them after a search in PBEsol, and corrected for its size", "program": "VASP 6.6.1, with our DFT code for the band gap and the permittivities, and pydefect 0.10.1 for the correction"}, "notes": ["Charges from +1 to −1 were calculated, in a supercell of 84 atoms whose images lie 9.7 Å apart. There, at one mean-value k-point, away from Γ, VASP relaxed eleven defect structures with PBEsol, and then, with r²SCAN, the best at each charge that the defect held. A relaxation stops, often at its first step in the second functional, once it is predicted to gain under 4 meV more in the first or 8 meV in the second, and that gain is counted. One that runs out of steps may have up to 50 meV left. The size correction (after Kumagai and Oba) uses a static permittivity of 7.4 to 13.7 by axis.", "Only the nearest neighbours are listed, so longer bonds may be left out.", "The remaining notes are on the crystal's structure and ground state.", "r²SCAN puts Cu's and Ag's filled d levels too high, so such a compound's gap is typically 0.8 to 1.5 eV too narrow, and can close."], "caution": "Some of these results are doubtful; see the notes after them.", "values": {"host_band_gap_eV": 5.07, "stable_charges": [1, 0], "transition_levels": [{"charges": "+1/0", "above_valence_band_eV": 5.01, "below_conduction_band_eV": 0.06, "kind": "shallow donor"}]}, "structure": {"cell": {"a": 6.1, "b": 9.677, "c": 7.206}, "sites": [["Ag", "4c", 0, 0.3146, 0.25], ["Sr", "4a", 0, 0, 0], ["As", "4c", 0, 0.647, 0.25], ["O", "8f", 0, 0.2521, 0.5593], ["O", "8g", 0.2231, 0.541, 0.25]], "relaxed_in": "r²SCAN", "starting_structure": "a calculated one, made by putting other elements into a structure from the Materials Project or the Crystallography Open Database and relaxing it with the learned potential PET-OMat"}, "ground_state": {"method": "r²SCAN", "program": "our DFT code", "energy_above_hull_meV_per_atom": 37, "magnetic_order": "none"}, "notes_on_the_results": {"notes": ["VASP then ran DD-RSH-CAM on three of the defect's structures and on the perfect cell, with the atoms held. Those are the states that were stable in r²SCAN or might become so, and the hybrid hasn't tested any other charge. The valence-band top is the perfect cell's highest level, moved by r²SCAN's step from its k-point to the true top, and the gap of 5.1 eV is DD-RSH-CAM's by our DFT code. DD-RSH-CAM's share of exact exchange falls from 100% at short range to 29% at long range, which is the inverse of the crystal's electronic permittivity, and is half way between at 0.3 Å.", "As the Fermi level rises through the gap, the defect's charge goes from +1 to 0. (+1/0) is shallow: no deeper state of its electron was found, and a hydrogen-like model with a calculated band mass of 0.38 free-electron masses binds it by roughly 0.055 eV. No negative state was found to be stable in the gap (though the crossing (+1/−1) lies only 0.34 eV inside the conduction band).", "Counting from the valence-band top, the study from r²SCAN's energies, in HSE06's gap of 3.1 eV, has (+1/0) shallow, about 0.055 eV from the conduction-band bottom by a hydrogen-like model.", "At a charge of +1, it has 6 O at 2.44 to 2.75 Å, where Ag had 4 O at 2.31 to 2.58 Å.", "At a charge of −1 the extra electrons spread widely from each of the search's usual starting structures that settled in PBEsol, whose conduction band lies too low. So four distorted starting structures were relaxed again at a k-point where that band lies 0.55 eV higher. The lowest structure that kept those electrons localised was relaxed in r²SCAN at the usual k-point, and kept them there too.", "A shallow level's depth isn't the hybrid's own, since the model takes its mass and permittivity from the study in r²SCAN. In our tests on nine oxides of Zn, Cd or main-group metals, DD-RSH-CAM's gap was always wider than the measured one, by 0.7 eV on average. So this gap may be too wide, and levels may lie nearer one edge or both than is given."], "on_the_method": {"known_error": "This sort of defect wasn't checked systematically, but donors' levels deeper than 0.1 eV were 0.4 eV from measured ones on average, and anion vacancies' 0.2 eV."}}, "run_times": {"this_property": ["Our DFT code, r²SCAN DFPT permittivity and Born charges with their ground state (14 atoms, 72 k-points, further k-points of its own for the field's response): 13 s on 16 vCPUs (AMD EPYC).", "Our DFT code, RPA@r²SCAN dielectric matrix at one q-point with its ground state (14 atoms, 4 k-points, 887 empty bands, 150 eV screening cutoff): 36 s on 16 vCPUs (Intel Xeon).", "Our DFT code, DD-RSH-CAM single point (14 atoms, 48 k-points): 62 s on 16 vCPUs (Intel Xeon).", "Our DFT code, DD-RSH-CAM's screened stand-in single point with band energies (14 atoms, 48 k-points, bands at 3 k-points): 93 s on 16 vCPUs (Intel Xeon).", "Our DFT code, r²SCAN single point (14 atoms, 48 k-points): 7 s on 4 vCPUs (Intel Xeon).", "Our DFT code, HSE06 single point with band energies (14 atoms, 48 k-points, bands at 3 k-points): 52 s on 16 vCPUs (AMD EPYC).", "Our DFT code, r²SCAN single point with band energies (14 atoms, 90 k-points, bands at 4 k-points): 12 s on 4 vCPUs (Intel Xeon).", "Our DFT code, r²SCAN DFPT Γ-point phonons, permittivity and Born charges with their ground state (14 atoms, 72 k-points, further k-points of its own for the field's response): 6.0 min on 4 vCPUs (AMD EPYC 7R43).", "pydefect, finite-size charge corrections, 13 runs: 2 to 3 s each on 4 vCPUs, summing to 35 s.", "Its runs, timed or not, include those on the perfect crystal, and the semilocal search for the defect's structures."]}}